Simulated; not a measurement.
{"formula": "ZrPd3", "space_group": "P6_3/mmc", "property": "relaxed structure and ground state", "method": {"name": "PBE0", "program": "dft", "in_general": "The crystal is relaxed with density functional theory in a plane-wave PAW code, using PBE0, a hybrid functional with a quarter of exact exchange, with spin. DFT starts from a learned potential's guess (PET-MAD or PET-OMat) where that lies near the starting structure, and from the starting structure too where the guess goes far. A few collinear magnetic orders are tried wherever a moment survives, and the relaxation keeps the starting symmetry unless such an order lowers it. All this is at 0 K, for perfectly ordered crystals, without zero-point energy, spin–orbit coupling, a Hubbard U or long-range dispersion forces. Here r²SCAN relaxes each crystal first and searches its magnetic orders. PBE0 then relaxes it again on a coarser k-mesh, and its energy is corrected to the usual mesh by the change that r²SCAN shows between the two. In HSE06, where we tested it, that leaves an error of about 2 meV per atom in an insulator, and up to 20 in a metal. Where both functionals give a crystal no moments and a gap of over 0.15 eV, and r²SCAN shows that the coarser mesh displaces its structure, that is corrected in the same way."}, "notes": ["PBE0 began from r²SCAN's result, and ran on a coarser k-mesh. Its energy is corrected to the usual mesh by the change that r²SCAN shows between the two, which in a metal leaves it uncertain by 5 to 20 meV per atom."], "values": {"volume_Å3_per_atom": 15.92, "density_g_per_cm3": 10.7, "formation_energy_eV_per_atom": -0.995, "band_gap_eV": 0.0, "magnetic_order": "none"}, "structure": {"cell": {"a": 5.635, "c": 9.264}, "sites": [["Zr", "2a", 0, 0, 0], ["Zr", "2c", "1/3", "2/3", 0.25], ["Pd", "6g", 0.5, 0, 0], ["Pd", "6h", 0.8305, 0.661, 0.25]], "relaxed_in": "PBE0", "starting_structure": "a measured one from the Crystallography Open Database", "before_relaxation": {"space_group": "P6_3/mmc", "cell": {"a": 5.612, "c": 9.235}, "sites": [["Zr", "2a", 0, 0, 0], ["Zr", "2c", "1/3", "2/3", 0.25], ["Pd", "6g", 0.5, 0, 0], ["Pd", "6h", 0.833, 0.666, 0.25]]}}, "measured": ["Measured at an unlisted temperature: a = 5.612 Å and c = 9.235 Å (Transactions of the Metallurgical Society of AIME 215, 976, 1959; COD 1523504). The relaxed volume is 1.1% larger. In the measured cell, the relaxed fractional coordinates put every atom within 0.03 Å of its measured place."], "notes_on_the_results": {"notes": ["Relaxed ZrPd₃: space group P6_3/mmc, 16 atoms in the primitive cell, 15.92 Å³ per atom, 10.70 g/cm³", "Neighbours: Zr1 has 12 Pd (6 at 2.82 and 6 at 2.85 Å) [cuboctahedron]. Zr2 has 12 Pd (6 at 2.82 and 6 at 2.83 Å) [anticuboctahedron]. Pd1 has 8 Pd at 2.82 Å and 4 Zr (2 at 2.82 and 2 at 2.83 Å) [cuboctahedron]. Pd2 has 8 Pd (2 at 2.77, 4 at 2.82 and 2 at 2.86 Å) and 4 Zr (2 at 2.82 and 2 at 2.85 Å) [anticuboctahedron]. The shortest Zr–Zr distance is 3.99 Å.", "Formation energy: −0.995 eV per atom, from hcp Zr (space group P6_3/mmc) and fcc Pd (space group Fm-3m, ferromagnetic in the lowest state that our search found in PBE0, unlike the real metal).", "Magnetism: no moments. No lower state with moments came from a search in r²SCAN, or from a start with high spins in PBE0.", "r²SCAN had relaxed the crystal to 16.00 Å³ per atom.", "Band gap (PBE0): none, so it is a metal."]}, "run_times": {"this_calculation": ["r²SCAN single point, 7 runs (16 atoms): from 8 s (75 k-points) to 27 s (486 k-points) on 4 vCPUs (AMD EPYC), summing to 2.2 min.", "r²SCAN relaxation (16 atoms, 196 k-points, 5 steps): 11 s on 16 vCPUs (AMD EPYC).", "PBE0 single point (16 atoms, 75 k-points): 93 s on 16 vCPUs (AMD EPYC).", "PBE0 single point, 2 runs (16 atoms, 75 k-points, spin-polarised): 92 s to 2.7 min each on 32 vCPUs (AMD EPYC).", "PBE0 relaxation (16 atoms, 75 k-points, 4 steps): 3.8 min on 16 vCPUs (AMD EPYC).", "Together these used 3.9 vCPU-hours."]}}